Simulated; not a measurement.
{"formula": "Ba2ScSbO6", "space_group": "Fm-3m", "property": "relaxed structure and formation energy", "method": {"name": "r²SCAN", "program": "dft", "known_error": "On oxides and halides in our tests, it missed measured formation enthalpies by 0.07 eV per atom and volumes by 1% on average. Its competing phases and elements may have used any of our builds. Put on one zero, their energies agreed within 0.13 meV per atom in nine of ten, but about one magnetic run in fifty ended in another state."}, "notes": ["A learned potential took the relaxation's first steps, and DFT finished it. No distortion of lower symmetry was looked for, except any that an order of spins or orbitals brings, so the crystal may be unstable against one.", "The values with spin–orbit coupling rest on a further run, with no atom moved. All the others leave it out.", "The hull is built from a list of measured and predicted phases of these elements, in the same method. Most of those were relaxed by a learned potential and then loosely by DFT, which in a few left the potential's cell as it was.", "In our tests the cohesive energies of 22 transition metals missed by 0.4 eV per atom on average, and a compound carries its elements' errors in proportion.", "The formation energy is relative to bcc Ba, hcp Sc (ferromagnetic in r²SCAN, unlike the real metal; the moments lower that metal by about 40 meV per Sc atom), rhombohedral Sb and O₂ molecules.", "The gap in r²SCAN is typically 20 to 30% too narrow, by our tests."], "structure": {"cell": {"a": 8.221}, "sites": [["Ba", "8c", 0.25, 0.25, 0.25], ["Sc", "4a", 0, 0, 0], ["Sb", "4b", 0.5, 0.5, 0.5], ["O", "24e", 0.257, 0, 0]], "relaxed_in": "r²SCAN", "before_relaxation": {"source": "a calculated one from the Materials Cloud three-dimensional crystals database, as copied in the data set Massive Atomic Diversity", "space_group": "Fm-3m", "cell": {"a": 8.2}, "sites": [["Ba", "8c", 0.25, 0.25, 0.25], ["Sc", "4a", 0, 0, 0], ["Sb", "4b", 0.5, 0.5, 0.5], ["O", "24e", 0.2555, 0, 0]]}}, "values": {"formation_energy_eV_per_atom": -2.954, "energy_above_hull_meV_per_atom": 0, "cohesive_energy_eV_per_atom": 5.72, "band_gap_eV": 4.19, "gap_is_direct": false, "least_direct_gap_eV": 4.24, "density_g_per_cm3": 6.42, "volume_Å3_per_atom": 13.89, "magnetic_order": "none", "formation_energy_with_spin_orbit_eV_per_atom": -2.95, "band_gap_with_spin_orbit_eV": 4.19, "least_direct_gap_with_spin_orbit_eV": 4.25, "dimensions_of_bonding": 3, "is_polar": false, "nearest_neighbours_Å": {"Sb–O": 2.0, "Sc–O": 2.11, "Ba–O": 2.91}, "neighbours": {"Ba": "12 O at 2.91 Å [BaO₁₂ cuboctahedron]", "Sc": "6 O at 2.11 Å [ScO₆ octahedron]", "Sb": "6 O at 2.00 Å [SbO₆ octahedron]", "O": "1 Sb at 2.00 Å, 1 Sc at 2.11 Å (Sb–O–Sc 180°) and 4 Ba at 2.91 Å"}, "shortest_distances_of_other_pairs_Å": {"Ba–Sc": 3.56, "Ba–Sb": 3.56}, "lowest_mixture_of_other_formulas": [{"formula": "Ba4Sb2O9", "space_group": "P6_3/m", "share_of_atoms": 0.75, "formation_energy_eV_per_atom": -2.485, "structure_is_by_analogy": true}, {"formula": "Sc2O3", "space_group": "Ia-3", "share_of_atoms": 0.25, "formation_energy_eV_per_atom": -3.857, "structure_is_from": "the Materials Project"}], "energy_above_that_mixture_meV_per_atom": -126}, "measured": ["Measured: band gap 4.2 eV (powder, diffuse reflectance).", "Measured on Ba2ScSbO6 (tetragonal): density 6.54 g/cm³."], "notes_on_the_results": {"notes": ["Through its 12 O, Ba shares faces with 6 Ba, 4 Sc and 4 Sb, and corners with 12 Ba. Through its 6 O, Sc shares faces with 8 Ba, and corners with 6 Sb. Through its 6 O, Sb shares faces with 8 Ba, and corners with 6 Sc.", "Another structure of this formula, one from the Materials Project in space group C2/m, lies 1430 meV per atom above the crystal.", "The relaxed crystal is itself among the listed phases, one from Alexandria.", "No moments survive from a start with parallel spins.", "The band gap is indirect, from Γ to X. The least direct gap lies at X."]}, "run_times": {"relaxation_and_ground_state": ["r²SCAN single point, 3 runs (10 atoms): from 5 s (4×4×4 k-mesh) to 15 s (4×4×4 k-mesh, spin-polarised) on 4 vCPUs, summing to 26 s.", "r²SCAN relaxation (10 atoms, 4×4×4 k-mesh, 4 steps): 5 s on 4 vCPUs (AMD EPYC 9R45).", "r²SCAN single point with band energies, 2 runs (10 atoms, 4×4×4 k-mesh): 4 s (bands at 12 k-points) and 6 s (bands at 33 k-points) on 4 vCPUs.", "r²SCAN+SOC single point with band energies (10 atoms, 4×4×4 k-mesh, bands at 8 k-points): 9 s on 4 vCPUs (Intel Xeon 6975P-C).", "Together these used 3.3 vCPU-minutes."]}}